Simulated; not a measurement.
{"formula": "RbZnScCl6", "space_group": "P-31c", "property": "electric field gradients and quadrupole couplings", "method": {"name": "r²SCAN+rVV10", "program": "dft", "known_error": "In our tests on 74 crystals, 83 quadrupole couplings of various elements lay typically 10% from the measured ones, and within 25% four times in five, though small ones can be far off."}, "notes": ["The gradients are for atoms at rest. Vzz is the tensor's principal value of largest size. A coupling is the size of eQVzz/h, for the isotope's tabulated quadrupole moment Q (Stone, IAEA, INDC(NDS)-0833, 2021).", "The remaining notes are on the crystal's structure and ground state.", "The gap of a halide in r²SCAN+rVV10 is typically 25 to 35% too narrow, by our tests."], "values": {"sites": {"Rb": {"Vzz_1e21_V_per_m2": -3.18, "asymmetry": 0.0, "isotope": "87Rb", "quadrupole_coupling_size_MHz": 10.3, "highest_NQR_line_MHz": 5.13}, "Zn": {"Vzz_1e21_V_per_m2": -0.24, "asymmetry": 0.0, "isotope": "67Zn", "quadrupole_coupling_size_MHz": 0.7, "highest_NQR_line_MHz": 0.21}, "Sc": {"Vzz_1e21_V_per_m2": 0.111, "asymmetry": 0.0, "isotope": "45Sc", "quadrupole_coupling_size_MHz": 0.592, "highest_NQR_line_MHz": 0.127}, "Cl": {"Vzz_1e21_V_per_m2": -6.34, "asymmetry": 0.53, "Vzz_axis": "at 88° to its shortest bond (to Zn)", "isotope": "35Cl", "quadrupole_coupling_size_MHz": 12.5, "highest_NQR_line_MHz": 6.54}}}, "structure": {"cell": {"a": 6.407, "c": 14.458}, "sites": [["Rb", "2b", 0, 0, 0], ["Zn", "2c", "1/3", "2/3", 0.25], ["Sc", "2d", "2/3", "1/3", 0.25], ["Cl", "12i", 0.0037, 0.3722, 0.1519]], "relaxed_in": "r²SCAN+rVV10", "starting_structure": "a calculated one from the Alexandria database"}, "ground_state": {"method": "r²SCAN+rVV10", "program": "dft", "energy_above_hull_meV_per_atom": 32, "magnetic_order": "none"}, "notes_on_the_results": {"notes": ["By Löwdin's projections, Cl's p orbital along the axis of Vzz holds 1.92 electrons, and the two across it 1.83 each on average. These counts move charge from anions to cations, so they compare only between sites with like neighbours, and to about 0.03 electron. In our tests an imbalance of under 0.2 electron followed the gradient poorly."]}, "run_times": {"this_property": ["r²SCAN+rVV10 single point with electric field gradients (18 atoms, 108 k-points): 8 s on 16 vCPUs (Intel Xeon).", "r²SCAN+rVV10 single point (18 atoms, 108 k-points): 16 s on 16 vCPUs (Intel Xeon).", "Together these used 6.4 vCPU-minutes."]}}